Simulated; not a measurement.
{"formula": "GaAl2SnSe6", "space_group": "C2/c", "property": "band gap and magnetic moments under pressure", "method": {"name": "r²SCAN+rVV10, from cells of slightly less and more volume with the shape and atoms relaxed, at 0 K", "program": "dft", "known_error": "In our tests of r²SCAN on nine mostly stiff crystals without moments, the gap's dE/d ln V was on average 1.0 eV from the measured one and its dE/dP 7 meV per GPa, though a soft crystal's error per GPa can be many times that, and those tests say nothing of a magnet's slopes."}, "notes": ["Its molecules, chains or layers are only weakly bound to one another, so the modulus, and any slope per GPa, is rough.", "The slopes leave out spin–orbit coupling, which can change them.", "The remaining notes are on the crystal's structure and ground state.", "r²SCAN+rVV10 can choose the wrong magnetic order, or give one to a crystal that really has none."], "caution": "The crystal's structure or ground state is in some doubt; see the notes after the results.", "values": {"gap_slope_with_pressure_meV_per_GPa": -108, "gap_slope_with_log_volume_eV": 1.74, "least_direct_gap_slope_with_log_volume_eV": 1.27, "log_moment_slope_with_log_volume": 0.79, "hydrostatic_bulk_modulus_GPa": 16.2}, "structure": {"cell": {"a": 13.366, "b": 12.889, "c": 6.815, "beta": 111.76}, "sites": [["Ga", "4e", 0, 0.179, 0.25], ["Al", "8f", 0.074, 0.4117, 0.6258], ["Sn", "4e", 0, 0.9144, 0.25], ["Se", "8f", 0.1231, 0.426, 1.0088], ["Se", "8f", 0.1282, 0.2459, 0.5767], ["Se", "8f", 0.1285, 0.0674, 0.1747]], "relaxed_in": "r²SCAN+rVV10", "starting_structure": "a calculated one from the Alexandria database"}, "ground_state": {"method": "r²SCAN+rVV10", "program": "dft", "energy_above_hull_meV_per_atom": 105, "band_gap_eV": 0.15, "band_gap_with_spin_orbit_eV": 0.15, "magnetic_order": "antiferromagnetic"}, "notes_on_the_results": {"notes": ["With 1% less and more volume (steps of 0.01 in ln V), and the shape and atoms relaxed, in the same magnetic order, the pressure changes by +0.17 and −0.16 GPa, which is a bulk modulus of 16.2 GPa. Each 1% of volume changes a by 0.60%, b by 0.25% and c by 0.11%, and the angles too.", "The r²SCAN+rVV10 gap changes by −18 meV when squeezed and by +17 meV when stretched, so dE/d ln V is 1.74 eV and dE/dP is −107.7 meV per GPa.", "The least direct gap changes by −13 meV when squeezed and by +12 meV when stretched, so its dE/d ln V is 1.27 eV and its dE/dP is −78.3 meV per GPa.", "The integral of the spin density's size, which is 0.09 μB per atom, changes by −0.84% when squeezed and by +0.74% when stretched, so d ln m/d ln V is 0.79.", "The remaining notes are on the crystal's structure and ground state.", "A non-collinear magnetic order, of which none was calculated, is likely to be lower.", "In its magnetic order, a distortion strains the crystal by up to 0.3% and shifts atoms by up to 0.02 Å, which is averaged out in the structure that is given.", "The ground state's band edges weren't searched for again with spin–orbit coupling, so its gap with that may be too wide.", "In r²SCAN+rVV10, a gap as narrow as this crystal's is often half the real one, or less."]}, "run_times": {"this_property": ["r²SCAN+rVV10 relaxation in a fixed cell, 11 runs (40 atoms, 45 k-points, spin-polarised): from 2.3 min (1 step) to 9.5 min (7 steps) on 16 vCPUs, summing to 64 min.", "r²SCAN+rVV10 single point with band energies, 3 runs (40 atoms, 45 k-points, bands at 108 k-points, spin-polarised): 3.7 to 6.5 min each on 16 vCPUs (Intel Xeon), summing to 16 min.", "Together these used 21 vCPU-hours."]}}